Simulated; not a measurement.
{"formula": "C20H14S2", "space_group": "P2_1/c", "property": "electric field gradients and quadrupole couplings", "method": {"name": "r²SCAN+rVV10", "program": "dft", "known_error": "In our tests on 74 crystals, 83 quadrupole couplings of various elements lay typically 10% from the measured ones, and within 25% four times in five, though small ones can be far off."}, "notes": ["The gradients are for atoms at rest. Vzz is the tensor's principal value of largest size. A coupling is the size of eQVzz/h, for the isotope's tabulated quadrupole moment Q (Stone, IAEA, INDC(NDS)-0833, 2021). A site's number counts its element's sites in the structure's order.", "Our tests had no ²H. Where water or a CH₃, NH₃ or NH₄ group turns, a measured coupling is an average, and can be far smaller."], "caution": "Some of these results are doubtful; see the notes after them.", "structure": {"cell": {"a": 14.052, "b": 7.265, "c": 6.941, "beta": 99.25}, "sites": [["C", "4e", 0.0426, 0.0428, 0.1939], ["C", "4e", 0.0551, 0.5796, 0.3704], ["C", "4e", 0.0869, 0.0859, 0.3859], ["C", "4e", 0.0995, 0.5393, 0.5601], ["C", "4e", 0.1832, 0.0493, 0.4464], ["C", "4e", 0.1989, 0.576, 0.6244], ["C", "4e", 0.2387, 0.5325, 0.8119], ["C", "4e", 0.2409, 0.0852, 0.632], ["C", "4e", 0.3347, 0.0369, 0.6426], ["C", "4e", 0.4133, 0.0577, 0.8117], ["H", "4e", 0.0443, 0.1492, 0.4851], ["H", "4e", 0.0973, 0.6417, 0.2695], ["H", "4e", 0.2126, 0.1463, 0.7534], ["H", "4e", 0.2413, 0.637, 0.5233], ["H", "4e", 0.3831, 0.1025, 0.9393], ["H", "4e", 0.4517, 0.5718, 0.3467], ["H", "4e", 0.4666, 0.1597, 0.7831], ["S", "4e", 0.3587, 0.5592, 0.9229]], "relaxed_in": "r²SCAN+rVV10", "starting_structure": "a measured one from the Crystallography Open Database"}, "values": {"sites": {"C1": {"Vzz_1e21_V_per_m2": 2.68, "asymmetry": 0.23}, "C2": {"Vzz_1e21_V_per_m2": 2.6, "asymmetry": 0.11}, "C3": {"Vzz_1e21_V_per_m2": 2.57, "asymmetry": 0.1}, "C4": {"Vzz_1e21_V_per_m2": 2.61, "asymmetry": 0.25}, "C5": {"Vzz_1e21_V_per_m2": 2.32, "asymmetry": 0.6}, "C6": {"Vzz_1e21_V_per_m2": 2.15, "asymmetry": 0.13}, "C7": {"Vzz_1e21_V_per_m2": -2.62, "asymmetry": 0.06}, "C8": {"Vzz_1e21_V_per_m2": 1.84, "asymmetry": 0.2}, "C9": {"Vzz_1e21_V_per_m2": -2.72, "asymmetry": 0.06}, "C10": {"Vzz_1e21_V_per_m2": 0.94, "asymmetry": 0.28}, "H1": {"Vzz_1e21_V_per_m2": 2.83, "asymmetry": 0.07, "isotope": "2H", "quadrupole_coupling_size_MHz": 0.195, "highest_NQR_line_MHz": 0.15}, "H2": {"Vzz_1e21_V_per_m2": 2.82, "asymmetry": 0.08, "isotope": "2H", "quadrupole_coupling_size_MHz": 0.195, "highest_NQR_line_MHz": 0.15}, "H3": {"Vzz_1e21_V_per_m2": 2.87, "asymmetry": 0.07, "isotope": "2H", "quadrupole_coupling_size_MHz": 0.198, "highest_NQR_line_MHz": 0.152}, "H4": {"Vzz_1e21_V_per_m2": 2.84, "asymmetry": 0.07, "isotope": "2H", "quadrupole_coupling_size_MHz": 0.196, "highest_NQR_line_MHz": 0.151}, "H5": {"Vzz_1e21_V_per_m2": 2.77, "asymmetry": 0.04, "isotope": "2H", "quadrupole_coupling_size_MHz": 0.191, "highest_NQR_line_MHz": 0.145}, "H6": {"Vzz_1e21_V_per_m2": 2.8, "asymmetry": 0.04, "isotope": "2H", "quadrupole_coupling_size_MHz": 0.193, "highest_NQR_line_MHz": 0.147}, "H7": {"Vzz_1e21_V_per_m2": 2.78, "asymmetry": 0.04, "isotope": "2H", "quadrupole_coupling_size_MHz": 0.192, "highest_NQR_line_MHz": 0.146}, "S": {"Vzz_1e21_V_per_m2": 18.0, "asymmetry": 0.96, "Vzz_axis": "at 43° to its shortest bond (to C)", "isotope": "33S", "quadrupole_coupling_size_MHz": 30.2, "highest_NQR_line_MHz": 17.3}}}, "ground_state": {"method": "r²SCAN+rVV10", "program": "dft", "energy_above_hull_meV_per_atom": 134, "magnetic_order": "none"}, "notes_on_the_results": {"notes": ["By Löwdin's projections, S's p orbital along the axis of Vzz holds 0.97 electrons, and the two across it 1.55 each on average. These counts move charge from anions to cations, so they compare only between sites with like neighbours, and to about 0.03 electron. In our tests such counts followed large changes of a gradient, but not always those of about 10%.", "Where the asymmetry is near 1, Vzz's sign and axis say little.", "The remaining notes are on the crystal's structure and ground state.", "In our tests on crystals of molecules, so narrow a gap in r²SCAN+rVV10 was typically 25 to 40% narrower than HSE06's, which may itself be too narrow."]}, "run_times": {"this_property": ["r²SCAN+rVV10 single point with electric field gradients (72 atoms, 60 k-points): 15 s on 16 vCPUs (Intel Xeon).", "r²SCAN+rVV10 single point (72 atoms, 60 k-points): 37 s on 16 vCPUs (Intel Xeon).", "Together these used 14 vCPU-minutes."]}}